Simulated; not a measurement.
{"formula": "Pd5Ag6", "space_group": "C2/m", "property": "relaxed structure and formation energy", "method": {"name": "r²SCAN", "program": "dft", "known_error": "On alloys and other crystals with few anions or none in our tests, it missed measured formation enthalpies by 0.05 eV per atom and volumes by 1.5% on average. Its competing phases and elements may have used any of our builds. Put on one zero, their energies agreed within 0.13 meV per atom in nine of ten, but about one magnetic run in fifty ended in another state."}, "notes": ["A learned potential took the relaxation's first steps, and DFT finished it. No distortion of lower symmetry was looked for, except any that an order of spins or orbitals brings, so the crystal may be unstable against one.", "The hull is built from a list of measured and predicted phases of these elements, in the same method. Most of those were relaxed by a learned potential and then loosely by DFT, which in a few left the potential's cell as it was.", "In our tests the cohesive energies of 22 transition metals missed by 0.4 eV per atom on average, and a compound carries its elements' errors in proportion.", "The states at the Fermi level are averaged over about 0.1 eV.", "A label such as Pd1 counts that element's sites, in the structure's order.", "The formation energy is relative to fcc Pd (ferromagnetic in r²SCAN, unlike the real metal; the moments lower that metal by about 10 meV per Pd atom) and fcc Ag.", "Our list of phases has no other structure of this formula, so none was compared."], "structure": {"cell": {"a": 8.127, "b": 10.441, "c": 4.718, "beta": 113.3}, "sites": [["Pd", "2a", 0, 0, 0], ["Pd", "4g", 0, 0.2698, 0], ["Pd", "4h", 0, 0.1308, 0.5], ["Ag", "4i", 0.3111, 0, 0.8607], ["Ag", "8j", 0.1892, 0.3571, 0.6399]], "relaxed_in": "r²SCAN", "before_relaxation": {"source": "a calculated one from the Alexandria database", "space_group": "C2/m", "cell": {"a": 8.213, "b": 10.564, "c": 4.773, "beta": 113.21}, "sites": [["Pd", "2a", 0, 0, 0], ["Pd", "4g", 0, 0.2701, 0], ["Pd", "4h", 0, 0.1306, 0.5], ["Ag", "4i", 0.3107, 0, 0.8603], ["Ag", "8j", 0.1895, 0.3568, 0.6403]]}}, "values": {"formation_energy_eV_per_atom": 0.005, "energy_above_hull_meV_per_atom": 81, "cohesive_energy_eV_per_atom": 3.42, "band_gap_eV": 0.0, "states_at_fermi_level_per_eV_per_atom": 0.35, "unenhanced_sommerfeld_coefficient_mJ_per_K2_per_mol_of_atoms": 0.82, "density_g_per_cm3": 10.65, "volume_Å3_per_atom": 16.71, "magnetic_order": "none", "dimensions_of_bonding": 3, "is_polar": false, "nearest_neighbours_Å": {"Pd–Pd": 2.73, "Pd–Ag": 2.75}, "neighbours": {"Pd1": "6 Pd (4 at 2.73 and 2 at 2.82 Å) and 6 Ag at 2.85 Å [cuboctahedron]", "Pd2": "8 Ag at 2.76 to 2.94 Å and 3 Pd (2 at 2.77 and 1 at 2.82 Å)", "Pd3": "5 Pd (3 at 2.73 and 2 at 2.77 Å) and 6 Ag (2 at 2.75, 2 at 2.78 and 2 at 2.86 Å)", "Ag1": "5 Pd (2 at 2.78, 2 at 2.79 and 1 at 2.85 Å) and 5 Ag (4 at 2.79 and 1 at 2.82 Å)", "Ag2": "6 Pd at 2.75 to 2.94 Å and 5 Ag at 2.79 to 2.98 Å"}, "lowest_mixture_of_other_formulas": [{"formula": "Pd4Ag5", "space_group": "C2/m", "share_of_atoms": 0.818, "formation_energy_eV_per_atom": -0.076, "structure_is_from": "Alexandria"}, {"formula": "PdAg", "space_group": "R-3m", "share_of_atoms": 0.182, "formation_energy_eV_per_atom": -0.076, "structure_is_from": "the Materials Project"}], "energy_above_that_mixture_meV_per_atom": 81}, "notes_on_the_results": {"notes": ["No lower state came from starting with parallel spins."]}, "run_times": {"relaxation_and_ground_state": ["The learned potential PET-MAD, first guess at the structure, which DFT may not use (11 atoms): 15 s on 4 vCPUs (AMD EPYC).", "r²SCAN single point, 5 runs (11 atoms): from 15 s (60 k-points, spin-polarised) to 54 s (480 k-points) on 4 vCPUs, summing to 2.7 min.", "r²SCAN relaxation, 2 runs (11 atoms): 14 s (245 k-points, 6 steps) and 20 s (480 k-points, 4 steps) on 16 vCPUs.", "r²SCAN single point with band energies (11 atoms, 256 k-points, bands at 348 k-points): 59 s on 4 vCPUs (Intel Xeon 6975P-C).", "Together these used 25 vCPU-minutes."]}}